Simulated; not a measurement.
{"formula": "NaLiCu2O4", "space_group": "Cm", "property": "electric field gradients and quadrupole couplings", "method": {"name": "r²SCAN", "program": "dft", "known_error": "In our tests on 74 crystals, 83 quadrupole couplings of various elements lay typically 10% from the measured ones, and within 25% four times in five, though small ones can be far off."}, "notes": ["The gradients are for atoms at rest. Vzz is the tensor's principal value of largest size. A coupling is the size of eQVzz/h, for the isotope's tabulated quadrupole moment Q (Stone, IAEA, INDC(NDS)-0833, 2021). A site's number counts its element's sites in the structure's order."], "caution": "Some of these results are doubtful; see the notes after them.", "values": {"sites": {"Na": {"Vzz_1e21_V_per_m2": 1.55, "asymmetry": 0.14, "isotope": "23Na", "quadrupole_coupling_size_MHz": 3.91, "highest_NQR_line_MHz": 1.96}, "Li": {"Vzz_1e21_V_per_m2": 0.199, "asymmetry": 0.88, "isotope": "7Li", "quadrupole_coupling_size_MHz": 0.193, "highest_NQR_line_MHz": 0.108}, "Cu1": {"Vzz_1e21_V_per_m2": -16.0, "asymmetry": 0.14, "Vzz_axis": "at 89° to its shortest bond (to O)", "isotope": "63Cu", "quadrupole_coupling_size_MHz": 85.2, "highest_NQR_line_MHz": 42.7}, "Cu2": {"Vzz_1e21_V_per_m2": -12.3, "asymmetry": 0.23, "Vzz_axis": "at 89° to its shortest bond (to O)", "isotope": "63Cu", "quadrupole_coupling_size_MHz": 65.5, "highest_NQR_line_MHz": 33.0}, "O1": {"Vzz_1e21_V_per_m2": -11.0, "asymmetry": 0.17, "isotope": "17O", "quadrupole_coupling_size_MHz": 6.81, "highest_NQR_line_MHz": 2.03}, "O2": {"Vzz_1e21_V_per_m2": -11.7, "asymmetry": 0.18, "isotope": "17O", "quadrupole_coupling_size_MHz": 7.24, "highest_NQR_line_MHz": 2.16}, "O3": {"Vzz_1e21_V_per_m2": -12.0, "asymmetry": 0.13, "isotope": "17O", "quadrupole_coupling_size_MHz": 7.42, "highest_NQR_line_MHz": 2.22}, "O4": {"Vzz_1e21_V_per_m2": -12.2, "asymmetry": 0.09, "isotope": "17O", "quadrupole_coupling_size_MHz": 7.54, "highest_NQR_line_MHz": 2.26}}}, "structure": {"cell": {"a": 10.227, "b": 2.712, "c": 7.796, "beta": 124.18}, "sites": [["Na", "2a", 0, 0, 0], ["Li", "2a", 0.3003, 0, 0.5597], ["Cu", "2a", 0.134, 0, 0.729], ["Cu", "2a", 0.8361, 0, 0.2207], ["O", "2a", 0.2578, 0, 0.2933], ["O", "2a", 0.4024, 0, 0.1334], ["O", "2a", 0.5353, 0, 0.7724], ["O", "2a", 0.7309, 0, 0.6813]], "relaxed_in": "r²SCAN", "starting_structure": "a calculated one, made by putting other elements into a structure from the Materials Project or the Crystallography Open Database and relaxing it with the learned potential PET-OMat"}, "ground_state": {"method": "r²SCAN", "program": "dft", "energy_above_hull_meV_per_atom": 45, "magnetic_order": "none"}, "notes_on_the_results": {"notes": ["By Löwdin's projections, Cu1's d orbitals hold 9.13 electrons, and dxy + dx²−y² − (dxz + dyz)/2 − dz² is −0.74, with z along the axis of Vzz; Cu2's d orbitals hold 9.13 electrons, and dxy + dx²−y² − (dxz + dyz)/2 − dz² is −0.72, with z along the axis of Vzz. These counts move charge from anions to cations, so they compare only between sites with like neighbours, and to about 0.03 electron. A positive imbalance makes Vzz more positive, but uneven p orbitals, which aren't counted, often outweigh it.", "Where the asymmetry is near 1, Vzz's sign and axis say little.", "The remaining notes are on the crystal's structure and ground state.", "In r²SCAN, a gap as narrow as this crystal's is often half the real one, or less."]}, "run_times": {"this_property": ["r²SCAN single point with electric field gradients (8 atoms, 450 k-points): 28 s on 4 vCPUs (Intel Xeon).", "r²SCAN single point (8 atoms, 450 k-points): 43 s on 4 vCPUs (Intel Xeon).", "Together these used 4.7 vCPU-minutes."]}}